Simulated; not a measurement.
{"formula": "MgRh3(SO4)6", "space_group": "R3", "property": "band gap", "method": {"name": "HSE06, without phonons or spin–orbit coupling", "program": "dft", "known_error": "We have no test on such magnets, and in our tests on 44 magnetic insulators of 3d metals HSE06 missed the measured gap by 0.7 eV on average."}, "notes": ["The least direct gap is taken within one spin.", "In our tests on eight semiconductors of Ru or Ir, HSE06's gaps were 0.3 eV wider than measured on average, and r²SCAN's were the nearer in six.", "HSE06's band edges were sought on its k-mesh, at points where the ground state's bands lie at or near their edges, and where its own levels pointed to a narrower gap. So a place that symmetry doesn't fix is usually taken from those bands, and is only rough.", "An atomic sphere holds only a third to three quarters of a 4d or 5d ion's spin.", "Coordinates of k are in the reciprocal axes of the conventional cell.", "The remaining notes are on the crystal's structure and ground state.", "Without a U, r²SCAN can turn an insulating oxide or halide with moments into a metal.", "r²SCAN can give a metal moments that are too large, or that the real one lacks, and can choose the wrong order."], "caution": "Some of these results are doubtful; see the notes after them.", "values": {"band_gap_eV": 0.62, "gap_type": "indirect", "valence_top_at": "zone-boundary point k = (0.5, 0, 0.5)", "conduction_bottom_at": "Γ", "least_direct_gap_eV": 0.72, "least_direct_gap_at": "near k = (0.33, 0, 0.16)", "sizes_of_the_largest_moments_within_atomic_spheres_μB": {"Rh": 0.5}}, "structure": {"cell": {"a": 8.114, "c": 22.311}, "sites": [["Mg", "3a", 0, 0, 0.0001], ["Rh", "3a", 0, 0, 0.2059], ["Rh", "3a", 0, 0, 0.5134], ["Rh", "3a", 0, 0, 0.7146], ["S", "9b", 0.0394, 0.3707, 0.2745], ["S", "9b", 0.0434, 0.6686, 0.7766], ["O", "9b", 0.0098, 0.8023, 0.054], ["O", "9b", 0.0549, 0.2228, 0.9448], ["O", "9b", 0.0939, 0.2331, 0.5622], ["O", "9b", 0.0962, 0.5369, 0.9251], ["O", "9b", 0.1227, 0.4525, 0.3336], ["O", "9b", 0.1689, 0.7168, 0.4381], ["O", "9b", 0.191, 0.764, 0.8246], ["O", "9b", 0.1956, 0.7615, 0.1274]], "relaxed_in": "r²SCAN", "starting_structure": "a guess, made by putting other elements into another crystal's structure, and relaxing or resizing it with learned potentials"}, "ground_state": {"method": "r²SCAN", "program": "dft", "energy_above_hull_meV_per_atom": 0, "band_gap_eV": 0.0, "magnetic_order": "ferromagnetic", "kind_of_order_is_decided_in_this_method": false}, "notes_on_the_results": {"notes": ["Both edges belong to the minority spin.", "HSE06 can hold up moments and open a false gap in a compound of a 4d or 5d metal that is really a metal, as many ruthenates and molybdates are.", "The structure was relaxed as a metal's, since r²SCAN leaves it no gap.", "The remaining notes are on the crystal's structure and ground state.", "The magnetic order is undecided, since the lowest states are too close to rank with confidence.", "The Rh ions lie on a symmetry axis and, by a rough count from the net moment, may have their d level partly filled. Uniform strains that split it led to no clearly lower state, but no run started from a Jahn–Teller distortion that alternates from ion to ion. So r²SCAN could have missed a gap that needs such a distortion, or an order of the orbitals or charges.", "The ground state's Fermi level lies less than 0.1 eV below a gap of about 1.9 eV, with 1 hole between them for every 34 atoms. A functional without exact exchange, or a high symmetry, can spread out a carrier that the real crystal traps."]}, "run_times": {"this_property": ["HSE06 single point with band energies, 4 runs (34 atoms, 50 k-points, spin-polarised): from 2.9 min (bands at 4 k-points) to 4.3 min (bands at 19 k-points) on 32 vCPUs (AMD EPYC), summing to 14 min.", "PBEsol+U single point, 6 runs (34 atoms, 9 k-points, spin-polarised): 16 to 37 s each on 4 vCPUs (AMD EPYC), summing to 2.7 min.", "PBEsol+U search for the lowest filling of the orbitals (34 atoms, 9 k-points, spin-polarised, light settings): 1.8 min on 4 vCPUs (AMD EPYC).", "HSE06 single point with band energies (34 atoms, 50 k-points, bands at 4 k-points, spin-polarised): 8.3 min on 32 vCPUs (AMD EPYC).", "Together these used 12 vCPU-hours."]}}